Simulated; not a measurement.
{"formula": "Sc3IrAu2", "space_group": "P4/mmm", "property": "Bader charges", "method": {"name": "r²SCAN, with Bader's analysis of the density", "program": "our DFT code", "known_error": "In our tests on over 100 crystals, our DFT code's and VASP's mean charges of an element differed by 0.01 e in the median, and by about 0.3 e at most, in perchlorates, where our DFT code's match a calculation with all the electrons."}, "notes": ["A Bader charge is not an oxidation state: in a salt it's usually smaller, and in an alloy it also counts how the atoms share the space.", "Our own script averages the atoms' charges, and gives any maximum of the density on a bond between two like atoms of a non-metal or metalloid to those atoms.", "Electrons between the atoms, as in an electride, count as an atom's unless the density has a maximum there.", "The values leave out spin–orbit coupling."], "values": {"mean_charges_e": {"Sc": 1.65, "Ir": -1.85, "Au": -1.55}, "mean_basin_volumes_Å3": {"Sc": 10.4, "Ir": 25.8, "Au": 26.6}}, "structure": {"cell": {"a": 3.281, "c": 10.257}, "sites": [["Sc", "1a", 0, 0, 0], ["Sc", "2g", 0, 0, 0.3453], ["Ir", "1d", 0.5, 0.5, 0.5], ["Au", "2h", 0.5, 0.5, 0.1736]], "relaxed_in": "r²SCAN", "starting_structure": "a calculated one from the Alexandria database"}, "ground_state": {"method": "r²SCAN", "program": "our DFT code", "energy_above_hull_meV_per_atom": 15, "magnetic_order": "none"}, "run_times": {"this_property": ["Our DFT code, r²SCAN single point with Bader charges (6 atoms, 968 k-points): 16 s on 4 vCPUs (AMD EPYC)."]}}